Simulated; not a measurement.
{"formula": "CoRh2", "space_group": "P4/nmm", "property": "optical response and colour of a metal", "method": {"name": "r²SCAN", "program": "dft", "known_error": "In our tests on 21 metals, its reflectance near 633 nm missed the measured one by 4 percentage points in the median, but by 19 to 28 in copper, TiN and AuAl₂, and in an earlier test by 38 in VN."}, "notes": ["The spectrum is that of independent particles, without local fields or spin–orbit coupling. The free electrons' damping isn't calculated, but taken as 0.1 eV. The transitions between bands are smeared by 0.1 eV, and their lifetimes, which would smooth peaks and dips, are left out.", "A reflectance is a flat surface's at normal incidence, and the colour is that of its mirror reflection in daylight. They and ε are means over polarisations. The film is free-standing and has that mean ε, and the sunlight is AM1.5G. The sphere is far smaller than the wavelength, and a value for a range is a mean over photon energy.", "These are the figures of the magnetic order that is given, and can change much with that order. The plasma energy and colour can be far off if the moments are false.", "The lowest plasmon is taken as the first energy at which ε₁ rises through zero with an ε₂ under 2, or under 5 if that zero is sharp. The strongest peak of energy loss can lie far higher. Over 8 eV ε₁ often grazes zero, so the plasmon can be many eV wide, and another zero could have counted. Its energy hasn't been tested against measurement.", "The remaining notes are on the crystal's structure and ground state.", "r²SCAN puts the magnetic metals Cr, Fe and Co too low in energy beside many of their compounds, so one that has been made can seem unstable, most of all where that element is among its competing phases.", "r²SCAN can give a metal moments that are too large, or that the real one lacks, and can choose the wrong order."], "caution": "The crystal's structure or ground state is in some doubt; see the notes after the results.", "values": {"unscreened_plasma_energy_of_free_electrons_eV": 6.62, "least_unscreened_plasma_energy_over_polarisations_eV": 5.13, "polarisation_of_plasmon_and_onset": "across c", "lowest_plasmon_eV": 9.16, "interband_onset_eV": null, "reflectance_percent": {"450 nm": 72, "550 nm": 76, "633 nm": 77, "650 nm": 77}, "permittivity_at_633_nm": {"ε1": -25, "ε2": 30}, "interband_ε2": {"0.5 eV": 188, "0.75 eV": 105, "1 eV": 70, "1.25 eV": 56, "1.5 eV": 44, "2 eV": 29, "3 eV": 18, "5 eV": 4.2}, "plasmonic_quality_−ε1/ε2_at_633_nm": 0.83, "colour_CIELAB": {"L*": 90, "a*": 0, "b*": 3, "C*": 3}, "sunlight_absorbed_by_an_opaque_piece_percent": 21, "daylight_through_a_10_nm_film_percent": 13, "width_of_hyperbolic_range_eV": 0.0, "absorption_of_a_small_sphere_in_water_um2_per_um3": {"400 to 700 nm": 8.2, "700 to 1350 nm": 1.9}, "mean_interband_ε2_from_800_to_2500_nm": 82}, "structure": {"origin_choice": 2, "cell": {"a": 2.692, "c": 10.671}, "sites": [["Co", "2c", 0.25, 0.25, 0.0686], ["Rh", "2c", 0.25, 0.25, 0.4123], ["Rh", "2c", 0.25, 0.25, 0.7678]], "relaxed_in": "r²SCAN", "starting_structure": "a calculated one from the Alexandria database"}, "ground_state": {"method": "r²SCAN", "program": "dft", "energy_above_hull_meV_per_atom": 43, "magnetic_order": "ferromagnetic", "kind_of_order_is_decided_in_this_method": false}, "notes_on_the_results": {"notes": ["The free electrons' plasma energy is 6.62 eV (7.2 across c and 5.1 along c). The plasmon is given for light polarised across c, where the crystal conducts best. With the transitions between bands, the lowest plasmon lies at 9.16 eV, where that polarisation's ε₁ rises through zero and ε₂, with the free electrons' part, is 1.6.", "For light polarised across c, the ε₂ of the transitions between bands is already over 1 at 0.3 eV, the lowest energy that is looked at, so no onset is given. A clear window, in which it stays under 1 just above the plasmon, is looked for only where the plasmon lies under 5 eV.", "At 633 nm, depending on the polarisation, it reflects 79% across c and 73% along c, a contrast of 5 points by the unrounded values.", "The absorption of a small sphere of it in water has no strong, clear peak between 0.5 and 5 eV, but rises to 98 μm² per μm³ by 5 eV. The sphere's plasmon needs ε₁ near −3.5 and a small ε₂.", "The remaining notes are on the crystal's structure and ground state.", "The magnetic order is undecided, since the lowest states are too close to rank with confidence."]}, "run_times": {"this_property": ["r²SCAN single point with independent-particle optics (6 atoms, 1,296 k-points, 324-point k-mesh for the optics, 112 bands, k·p interpolation between the k-points, spin-polarised): 3.0 min on 4 vCPUs (Intel Xeon)."]}}